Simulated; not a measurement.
{"formula": "LaSc2MgAu4", "space_group": "R-3m", "property": "optical response and colour of a metal", "method": {"name": "r²SCAN", "program": "dft", "known_error": "In our tests on 21 metals, its reflectance near 633 nm missed the measured one by 4 percentage points in the median, but by 19 to 28 in copper, TiN and AuAl₂, and in an earlier test by 38 in VN."}, "notes": ["The spectrum is that of independent particles, without local fields or spin–orbit coupling. The free electrons' damping isn't calculated, but taken as 0.1 eV. The transitions between bands are smeared by 0.1 eV, and their lifetimes, which would smooth peaks and dips, are left out.", "A reflectance is a flat surface's at normal incidence, and the colour is that of its mirror reflection in daylight. They and ε are means over polarisations. The film is free-standing and has that mean ε, and the sunlight is AM1.5G. The sphere is far smaller than the wavelength, and a value for a range is a mean over photon energy.", "r²SCAN puts the filled d bands of Au too high, so any transitions from them begin too low, in a true metal by some tenths of an eV. r²SCAN misplaces the f levels of La, so the transitions from or to them are unreliable.", "The lowest plasmon is taken as the first energy at which ε₁ rises through zero with an ε₂ under 2, or under 5 if that zero is sharp. The strongest peak of energy loss can lie far higher. Over 8 eV ε₁ often grazes zero, so the plasmon can be many eV wide, and another zero could have counted. Its energy hasn't been tested against measurement."], "values": {"unscreened_plasma_energy_of_free_electrons_eV": 3.22, "least_unscreened_plasma_energy_over_polarisations_eV": 3.08, "polarisation_of_plasmon_and_onset": "along c", "lowest_plasmon_eV": 10.42, "interband_onset_eV": null, "reflectance_percent": {"450 nm": 45, "550 nm": 54, "633 nm": 68, "650 nm": 70}, "permittivity_at_633_nm": {"ε1": -9.8, "ε2": 9.1}, "interband_ε2": {"0.5 eV": 87, "0.75 eV": 58, "1 eV": 61, "1.25 eV": 48, "1.5 eV": 22, "2 eV": 8.7, "3 eV": 6.8, "5 eV": 9.4}, "plasmonic_quality_−ε1/ε2_at_633_nm": 1.1, "colour_CIELAB": {"L*": 80, "a*": 5, "b*": 11, "C*": 12}, "sunlight_absorbed_by_an_opaque_piece_percent": 35, "daylight_through_a_10_nm_film_percent": 43, "width_of_hyperbolic_range_eV": 0.0, "absorption_of_a_small_sphere_in_water_um2_per_um3": {"400 to 700 nm": 30, "700 to 1350 nm": 3.4}, "mean_interband_ε2_from_800_to_2500_nm": 54}, "structure": {"cell": {"a": 4.718, "c": 26.618}, "sites": [["La", "3a", 0, 0, 0], ["Sc", "6c", 0, 0, 0.2364], ["Mg", "3b", 0, 0, 0.5], ["Au", "6c", 0, 0, 0.1255], ["Au", "6c", 0, 0, 0.3979]], "relaxed_in": "r²SCAN", "starting_structure": "a calculated one from the Alexandria database"}, "ground_state": {"method": "r²SCAN", "program": "dft", "energy_above_hull_meV_per_atom": 39, "magnetic_order": "none"}, "notes_on_the_results": {"notes": ["The free electrons' plasma energy is 3.22 eV (3.1 across c and 3.5 along c). The plasmon is given for light polarised along c, where the crystal conducts best. That polarisation's ε₁ first rises through zero at 3.83 eV, but with an ε₂ of 3.8 that is too damped to count as a plasmon. With such a loss a zero counts only if its width is under a fifth of its energy, and this one's width is 0.91 eV. The lowest zero that is sharp, or has little loss, is the plasmon at 10.42 eV.", "Up to 8 eV, the mean ε₂ of the transitions between bands has local peaks of 9.3 at 4.9 eV and 7.6 at 6.5 eV. For light polarised along c, the ε₂ of the transitions between bands is already over 1 at 0.3 eV, the lowest energy that is looked at, so no onset is given. A clear window, in which it stays under 1 just above the plasmon, is looked for only where the plasmon lies under 5 eV.", "At 633 nm, by axis, ε is −7.9 + 8.9i across c and −14 + 9.5i along c. Depending on the polarisation, it reflects 64% across c and 76% along c, a contrast of 12 points.", "Between 0.5 and 5 eV, a small sphere of it in water absorbs with its most prominent peak at 3.12 eV, where its cross-section for each volume is 48 μm² per μm³ and ε is −2.4 + 5.7i for the polarisation that absorbs most. The sphere's plasmon needs ε₁ near −3.5 and a small ε₂.", "From 3.23 eV to 3.83 eV, ε₁ is negative for one polarisation and positive for another, and that is the widest of several such stretches. But to count as hyperbolic it has to be larger in size than ε₂ in both, and no such range is 0.05 eV wide. Within that stretch it comes nearest at 3.55 eV, where ε is 1.4 + 5.9i across c and −1.2 + 5.1i along c."]}, "run_times": {"this_property": ["r²SCAN single point with independent-particle optics (8 atoms, 392 k-points, 131 bands, k·p interpolation between the k-points): 2.0 min on 4 vCPUs (AMD EPYC)."]}}